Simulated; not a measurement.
{"material": "amorphous SiO₂/largely crystalline HfO₂ with an oxide layer of 50% Sr and 50% Zr", "family": "dipole layers between amorphous silica and largely crystalline hafnia", "design": {"dopant": "Zr", "codopant": "Sr", "share": 50}, "added_cations_1e14_per_cm2": {"Sr": 3.63, "Zr": 3.63}, "method": "Learned potentials made this structure. NEP89 quenched the two films, and PET-MAD relaxed them, and then, with every mass set to 25 u, melted the middle of the stack at 5000 K, held it at 3200 K for 4.5 ps, cooled it to 1400 K in 9 ps and then to 100 K, and relaxed it. r²SCAN at 500 eV (PAW, Γ point, dipole correction) then relaxed it for up to 12 steps, towards 0.12 eV/Å. Atoms tagged 0 stayed where the potentials put them, and those tagged 2 moved as one body. The undoped stacks' and crystalline oxides' values were calculated beforehand in the DFT code, with the same PAW files. A threshold shift is the vacuum step of a blank, which is the same stack with a layer of HfO₂, less this stack's.", "check_against_measurements": "This method missed its check: for six elements, differences between mean shifts were 0.32 V off, where 0.25 was allowed and predicting no change gives 0.44. That supports a large change's direction, and not its size. The other quantities are unchecked. Measured with Sr alone, in other stacks: the most negative of five caps of unknown dose (Kirsch et al., Applied Physics Letters, 2008), whose shifts were 0.25 to 0.6 V in size (Sivasubramani et al., VLSI Symposium 2007). No measured shift was compared for Zr.", "limits": "There is no silicon channel, gate metal or fixed charge, and the layer was put at the interface by hand. The potentials have no explicit long-range electrostatics. PET-MAD's energies favour large dipoles more than r²SCAN's do, so it probably exaggerates differences between layers. The slab's free faces can set its gap. The melt's height is fixed by an assumed volume for each oxide, which the added thickness mostly repeats.", "note": "This is one small glass. Its step scatters from glass to glass by 0.6 to 1.2 V, depending on the layer, so only the mean of many is a prediction. A state's shares are as the DFT code divides it among the atoms, and another division would give other shares.", "zero_of_the_shifts": "The blank only adds HfO₂ to HfO₂, which should shift nothing, yet its vacuum step lies 0.26 ± 0.05 V from that of the stack with no layer, for an unknown cause. So the zero of these shifts is unsure by about that much, and those from the blank were mostly more negative than the measured ones.", "threshold_shift_of_all_cells_V": {"mean": -0.602, "standard_error": 0.078, "cells": 128, "mean_from_the_stack_with_no_layer": -0.338}, "r2SCAN": {"vacuum_step_hafnia_less_silica_eV": -1.17, "slab_gap_eV": 4.394, "highest_filled_state_shares": {"O": 0.95, "Si": 0.01, "Hf": 0.02, "Sr": 0.01, "Zr": 0.01}, "lowest_empty_state_shares": {"O": 0.4, "Si": 0.0, "Hf": 0.57, "Sr": 0.01, "Zr": 0.02}, "threshold_shift_V": 0.08, "largest_force_left_eV_per_angstrom": 0.087, "dopants": {"Sr": {"effective_coordination_number": 4.55, "oxygen_bond_angstrom": 2.499, "share_of_its_oxygens_on_Si": 0.59, "share_of_its_oxygens_on_Hf": 0.35}, "Zr": {"effective_coordination_number": 4.97, "oxygen_bond_angstrom": 2.064, "share_of_its_oxygens_on_Si": 0.24, "share_of_its_oxygens_on_Hf": 0.76}}, "Si_O_Si_bridges": 42, "oxygens_on_one_Si": 12, "O_O_bonds": 0}, "structure_from_the_learned_potentials": {"cell_angstrom": [10.5, 10.5, 29.0], "elements": "O O O Si O O Si Si O O O O O O Si O O Si Si O O O Si O O Si Si Si Si O O O Si Si O O O O O O O O O Si O Si O O O O O O Si Si Si O Si O Si O Si O O Si O Si Si O O O O O O O Hf Hf O O O Hf O O O Hf O Hf Hf O O O O Hf O Hf O O Hf O Hf O Hf O O Hf O Hf O O O O O O Hf O O O O Hf Hf Hf O O O O O Hf O Hf O O O Hf Hf Hf O O Hf O Hf O O O O O O O O O Sr Sr Zr Sr O Zr O O Sr O O Zr Zr O O O", "tags": "01010100010011000111100111110000001010000111001100110011100000001111001121211112211112222111111121111222212212222111221122211112121121122122112111111111111111111111", "positions_angstrom": [[1.491, 1.993, 8.745], [2.222, 4.033, 10.36], [9.067, 2.102, 5.239], [6.33, 7.596, 10.689], [9.126, 8.83, 7.396], [2.596, 5.945, 12.224], [10.117, 4.784, 8.12], [3.852, 3.66, 6.408], [1.049, 8.034, 7.463], [5.374, 8.572, 9.757], [8.272, 7.332, 5.396], [5.706, 0.946, 7.966], [7.308, 2.196, 9.72], [0.354, 10.134, 8.896], [5.2, 6.271, 7.022], [8.322, 10.027, 5.201], [3.523, 3.583, 7.968], [0.671, 0.966, 9.777], [2.13, 4.327, 11.967], [0.58, 4.248, 12.521], [9.527, 9.572, 11.408], [2.605, 4.09, 5.495], [10.39, 8.672, 8.399], [1.493, 0.607, 11.102], [7.468, 6.753, 9.924], [8.418, 2.147, 10.944], [8.034, 9.906, 11.2], [9.631, 3.831, 13.179], [1.323, 4.971, 5.87], [8.034, 4.657, 5.593], [4.728, 7.453, 6.016], [4.507, 6.543, 8.47], [7.152, 0.854, 8.717], [3.943, 8.838, 6.312], [3.01, 7.742, 10.292], [4.949, 4.838, 6.318], [9.744, 5.076, 9.7], [9.481, 3.463, 7.416], [6.614, 1.457, 5.52], [8.233, 0.871, 7.498], [0.058, 4.29, 5.13], [7.468, 10.099, 9.66], [3.872, 0.42, 15.866], [4.045, 7.921, 9.063], [1.112, 4.947, 7.498], [1.286, 8.006, 5.851], [9.822, 1.776, 10.268], [3.922, 2.072, 10.149], [4.82, 10.1, 5.886], [6.773, 6.34, 7.283], [8.523, 3.422, 11.959], [10.01, 7.652, 9.594], [9.26, 3.594, 5.799], [5.319, 1.043, 6.376], [2.822, 2.888, 9.298], [2.736, 5.433, 17.719], [4.102, 1.41, 17.214], [9.29, 6.03, 7.481], [9.034, 8.709, 5.772], [0.013, 8.662, 5.122], [8.076, 6.075, 6.4], [2.578, 8.879, 5.462], [1.52, 6.485, 5.373], [8.101, 0.973, 5.875], [5.18, 6.654, 11.44], [3.593, 7.106, 11.724], [9.094, 6.512, 10.31], [8.99, 6.576, 11.917], [3.565, 8.89, 7.891], [4.25, 2.17, 5.979], [7.048, 8.652, 11.735], [9.829, 2.418, 14.02], [6.966, 5.362, 23.171], [2.395, 3.92, 19.862], [4.254, 5.6, 23.271], [4.686, 9.119, 19.445], [6.237, 7.987, 14.15], [0.585, 10.337, 19.986], [2.723, 6.584, 20.282], [4.371, 1.697, 23.31], [8.278, 0.248, 23.313], [8.836, 10.203, 18.65], [3.596, 8.352, 12.727], [9.738, 8.821, 19.709], [5.588, 5.241, 17.685], [7.036, 7.29, 22.485], [1.472, 3.556, 21.702], [5.333, 7.312, 23.704], [0.052, 3.48, 23.29], [3.676, 0.238, 18.3], [8.358, 7.446, 18.932], [6.776, 3.609, 18.268], [5.701, 1.806, 17.344], [1.414, 3.661, 17.979], [8.442, 1.285, 20.948], [10.234, 3.517, 19.265], [9.629, 9.07, 23.106], [8.154, 2.03, 18.183], [4.179, 5.252, 19.365], [8.099, 5.218, 17.893], [9.824, 1.499, 19.378], [8.095, 8.048, 23.878], [8.381, 6.173, 21.34], [9.244, 5.099, 22.865], [5.762, 1.946, 21.878], [7.122, 0.221, 17.77], [2.785, 2.106, 22.229], [4.965, 5.387, 21.456], [0.442, 1.872, 21.196], [2.4, 5.012, 22.708], [3.049, 10.489, 23.47], [8.554, 9.003, 21.396], [6.456, 3.868, 21.723], [0.838, 9.954, 15.527], [0.397, 1.737, 17.591], [3.452, 9.568, 21.062], [10.328, 6.759, 23.351], [4.244, 8.926, 22.94], [6.775, 6.989, 17.785], [9.86, 8.703, 16.027], [4.702, 3.647, 23.785], [5.562, 0.007, 23.431], [8.089, 3.287, 22.769], [6.224, 10.479, 19.67], [3.134, 8.336, 18.197], [9.285, 5.428, 19.618], [5.316, 3.608, 19.68], [9.456, 1.792, 22.647], [0.24, 7.123, 20.115], [0.277, 0.342, 23.258], [5.336, 7.163, 19.299], [9.427, 5.313, 16.231], [6.898, 0.107, 21.805], [2.48, 9.605, 16.742], [8.14, 7.076, 15.967], [2.948, 7.34, 23.166], [1.758, 0.21, 21.737], [3.252, 8.336, 15.46], [1.364, 6.817, 21.959], [5.869, 8.761, 21.537], [0.503, 3.969, 16.1], [0.091, 5.055, 21.331], [0.906, 8.786, 22.074], [0.501, 8.6, 17.817], [8.512, 0.182, 16.125], [0.144, 5.627, 18.016], [4.812, 0.283, 13.057], [7.778, 0.923, 11.879], [0.178, 0.13, 13.112], [3.666, 10.328, 10.974], [1.665, 6.976, 18.585], [2.288, 5.781, 15.095], [7.7, 4.066, 20.101], [9.484, 2.047, 16.086], [3.148, 3.563, 12.919], [9.052, 5.094, 14.086], [5.128, 2.534, 12.218], [3.101, 2.656, 17.278], [9.231, 8.738, 14.077], [8.105, 7.257, 13.703], [4.698, 9.242, 14.258], [8.259, 3.535, 16.118], [0.242, 6.91, 15.639], [6.143, 8.941, 17.463]]}, "structure_after_r2SCAN": {"cell_angstrom": [10.5, 10.5, 29.0], "elements": "O O O Si O O Si Si O O O O O O Si O O Si Si O O O Si O O Si Si Si Si O O O Si Si O O O O O O O O O Si O Si O O O O O O Si Si Si O Si O Si O Si O O Si O Si Si O O O O O O O Hf Hf O O O Hf O O O Hf O Hf Hf O O O O Hf O Hf O O Hf O Hf O Hf O O Hf O Hf O O O O O O Hf O O O O Hf Hf Hf O O O O O Hf O Hf O O O Hf Hf Hf O O Hf O Hf O O O O O O O O O Sr Sr Zr Sr O Zr O O Sr O O Zr Zr O O O", "tags": "01010100010011000111100111110000001010000111001100110011100000001111001121211112211112222111111121111222212212222111221122211112121121122122112111111111111111111111", "positions_angstrom": [[1.491, 1.993, 8.745], [2.363, 4.048, 10.303], [9.067, 2.102, 5.239], [6.346, 7.589, 10.656], [9.126, 8.83, 7.396], [2.631, 5.954, 12.164], [10.117, 4.784, 8.12], [3.852, 3.66, 6.408], [1.049, 8.034, 7.463], [5.4, 8.555, 9.697], [8.272, 7.332, 5.396], [5.706, 0.946, 7.966], [7.332, 2.196, 9.711], [0.362, 10.125, 8.873], [5.2, 6.271, 7.022], [8.322, 10.027, 5.201], [3.523, 3.583, 7.968], [0.706, 0.938, 9.752], [2.298, 4.311, 11.9], [0.768, 4.08, 12.381], [9.454, 9.497, 11.464], [2.605, 4.09, 5.495], [10.39, 8.672, 8.399], [1.549, 0.546, 11.051], [7.518, 6.757, 9.935], [8.464, 2.094, 10.917], [7.983, 9.892, 11.208], [9.87, 3.614, 13.069], [1.323, 4.971, 5.87], [8.034, 4.657, 5.593], [4.728, 7.453, 6.016], [4.507, 6.543, 8.47], [7.152, 0.854, 8.717], [3.943, 8.838, 6.312], [3.016, 7.761, 10.269], [4.949, 4.838, 6.318], [9.766, 5.059, 9.693], [9.481, 3.463, 7.416], [6.614, 1.457, 5.52], [8.233, 0.871, 7.498], [0.058, 4.29, 5.13], [7.488, 10.099, 9.644], [4.538, 0.055, 15.703], [4.053, 7.921, 9.046], [1.112, 4.947, 7.498], [1.286, 8.006, 5.851], [9.842, 1.699, 10.229], [3.958, 2.019, 10.11], [4.82, 10.1, 5.886], [6.773, 6.34, 7.283], [8.661, 3.348, 11.929], [10.042, 7.648, 9.597], [9.26, 3.594, 5.799], [5.319, 1.043, 6.376], [2.86, 2.852, 9.277], [3.503, 5.052, 17.449], [4.835, 1.047, 17.024], [9.29, 6.03, 7.481], [9.034, 8.709, 5.772], [0.013, 8.662, 5.122], [8.076, 6.075, 6.4], [2.578, 8.879, 5.462], [1.52, 6.485, 5.373], [8.101, 0.973, 5.875], [5.198, 6.614, 11.357], [3.638, 7.103, 11.667], [9.137, 6.494, 10.304], [9.087, 6.493, 11.901], [3.565, 8.89, 7.891], [4.25, 2.17, 5.979], [6.94, 8.702, 11.687], [10.127, 2.176, 13.824], [7.776, 4.921, 22.927], [3.154, 3.487, 19.577], [5.064, 5.158, 23.027], [5.498, 8.705, 19.216], [6.642, 7.904, 14.124], [1.36, 9.907, 19.719], [3.5, 6.112, 20.062], [5.181, 1.255, 23.066], [9.088, -0.194, 23.069], [9.726, 9.608, 18.063], [3.727, 8.323, 12.684], [10.503, 8.386, 19.467], [6.346, 4.807, 17.498], [7.846, 6.848, 22.24], [2.282, 3.114, 21.458], [6.143, 6.871, 23.46], [0.862, 3.038, 23.046], [4.407, -0.084, 18.145], [9.137, 7.048, 18.717], [7.579, 3.19, 18.023], [6.449, 1.388, 17.11], [2.146, 3.279, 17.704], [9.287, 0.788, 20.683], [11.014, 3.082, 19.021], [10.439, 8.628, 22.862], [8.942, 1.55, 18.01], [4.957, 4.768, 19.141], [8.853, 4.851, 17.754], [10.654, 1.073, 19.114], [8.905, 7.606, 23.633], [9.191, 5.731, 21.096], [10.054, 4.658, 22.621], [6.572, 1.504, 21.633], [7.85, -0.183, 17.536], [3.595, 1.664, 21.985], [5.775, 4.945, 21.212], [1.253, 1.44, 20.941], [3.21, 4.57, 22.464], [3.859, 10.047, 23.226], [9.364, 8.562, 21.152], [7.266, 3.426, 21.479], [1.408, 9.717, 15.442], [1.171, 1.341, 17.329], [4.253, 9.144, 20.83], [11.138, 6.318, 23.106], [5.054, 8.485, 22.696], [7.486, 6.57, 17.65], [10.456, 8.586, 16.035], [5.512, 3.205, 23.541], [6.372, -0.434, 23.187], [8.899, 2.845, 22.525], [7.071, 10.085, 19.457], [3.907, 7.988, 18.048], [10.094, 4.998, 19.406], [6.092, 3.138, 19.45], [10.266, 1.35, 22.403], [1.024, 6.724, 19.888], [1.087, -0.1, 23.014], [6.048, 6.73, 19.137], [10.051, 5.046, 16.058], [7.708, -0.335, 21.561], [3.069, 9.294, 16.716], [8.556, 6.659, 15.857], [3.758, 6.898, 22.922], [2.568, -0.232, 21.493], [3.737, 8.068, 15.351], [2.174, 6.375, 21.715], [6.679, 8.319, 21.293], [1.004, 3.574, 15.881], [0.904, 4.615, 21.085], [1.716, 8.344, 21.829], [1.366, 8.185, 17.596], [9.099, -0.048, 15.803], [0.939, 5.224, 17.811], [5.01, 0.212, 12.909], [7.75, 0.918, 11.85], [0.388, -0.17, 13.05], [3.75, 10.303, 10.924], [2.481, 6.556, 18.379], [2.851, 5.682, 14.87], [8.503, 3.612, 19.87], [10.08, 1.795, 15.918], [3.39, 3.668, 12.87], [9.382, 4.84, 14.036], [5.313, 2.47, 12.163], [3.859, 2.312, 17.025], [9.732, 8.432, 14.126], [8.462, 7.058, 13.781], [5.057, 9.143, 14.1], [8.734, 3.168, 16.056], [0.703, 6.634, 15.522], [6.843, 8.546, 17.361]]}, "run_times": ["melt and quench of 2 cells with the learned potential PET-MAD, 64 runs (164 atoms): 3,184 to 4,962 s each on 4 vCPUs (AMD EPYC, Intel Xeon).", "r²SCAN relaxation, 128 runs (164 atoms): 120 to 1,260 s each on 16 vCPUs (AMD EPYC, Intel Xeon).", "HSE06 single point, 4 runs (164 atoms): 461 to 1,024 s each on 16 vCPUs (AMD EPYC, Intel Xeon)."]}